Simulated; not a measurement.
{"formula": "NpRh2Ge2", "space_group": "I4/mmm", "property": "magnetic ground state among collinear orders", "method": {"name": "r²SCAN", "program": "dft", "known_error": "On compounds of Ce, Yb and the actinides in our tests, it told rightly whether a magnet has a net moment or is an antiferromagnet in 29 of 41, and gave moments to 30 of 43 that have no magnetic order."}, "notes": ["The moments are spins alone, and a site's is that within a sphere whose radius is about 0.4 of its atom's shortest bond.", "The values with spin–orbit coupling rest on a further run, with no atom moved and the spins started along c. All the others leave it out.", "The polarisation is averaged over about 0.1 eV.", "A partly filled 5f shell has several states in r²SCAN, and a calculation can end in one that is up to 0.1 eV per atom above the lowest, with another gap and another ranking of the magnetic orders. In our tests, r²SCAN's volumes for metals with moments on uranium, plutonium or americium ran from 6% too small to 15% too large.", "The moments on neptunium are the spins alone, without the orbital moment, which opposes the spin and is usually as large or larger. The real moments on neptunium, and their order, may be quite different, and in many such metals they vanish.", "DFT can miss strong correlation in the 5f bands of neptunium, so the real states at the Fermi level may be quite different.", "r²SCAN can give a metal moments that are too large, or that the real one lacks, and can choose the wrong order."], "caution": "Some of these results are doubtful; see the notes after them.", "structure": {"cell": {"a": 4.133, "c": 10.483}, "sites": [["Np", "2a", 0, 0, 0], ["Rh", "4d", 0, 0.5, 0.25], ["Ge", "4e", 0, 0, 0.3762]], "relaxed_in": "r²SCAN", "starting_structure": "a calculated one from the Materials Project"}, "values": {"magnetic_order": "ferromagnetic", "kind_of_order_is_decided_in_this_method": false, "net_moment_μB_per_formula_unit": 4.26, "magnetisation_T": 0.55, "site_moments_μB": {"Np": 3.82, "Rh": 0.05}, "spin_polarisation_at_fermi_level_percent": 13, "with_spin_orbit": {"sizes_of_spin_moments_μB": {"Np": 3.63}, "net_spin_moment_μB_per_formula_unit": 4.01}, "without_it_on_the_same_k_points": {"sizes_of_spin_moments_μB": {"Np": 3.81}, "net_spin_moment_μB_per_formula_unit": 4.18}, "list_of_orders_from_another_structure_or_filling": [{"order": "spins opposed in half of the Np–Np pairs at 4.12 Å and half at 6.04 Å", "energy_meV_per_magnetic_atom": -138}, {"order": "spins opposed in none of the Np–Np pairs at 4.12 Å and all at 6.04 Å", "energy_meV_per_magnetic_atom": -6.8}, {"order": "parallel spins", "energy_meV_per_magnetic_atom": 0}, {"order": "spins opposed in all of the Np–Np pairs at 4.12 Å and half at 6.04 Å", "energy_meV_per_magnetic_atom": 26}]}, "ground_state": {"method": "r²SCAN", "program": "dft", "energy_above_hull_meV_per_atom": 0}, "notes_on_the_results": {"notes": ["By their coarse meshes of k-points, the list's energies can be several meV off.", "The magnetic order is undecided, since an order that lay near or below parallel spins in rougher runs has no final run on this structure. The values are for the lowest that has one.", "This is the lowest state found from four collinear starts. The list's distances and energies, per Np, are from rougher runs with fewer k-points, on the structure to which parallel spins first relaxed. With the two compared states relaxed and with the full k-points, the best other state lies 16.9 meV per Np higher.", "Parallel spins gain 157 meV per Np by a distortion that changes the crystal's symmetry, to which an opposed order led. Much of that gain may come from another filling of the f orbitals, and not from the atoms' moves.", "Another order, which lay 6.8 meV per Np below parallel spins in the rougher runs, has no final run on this state's structure. So their lead may be smaller.", "The list is from before parallel spins gained 157 meV per Np, so its differences hold much of that gain, and aren't couplings of the spins."]}}